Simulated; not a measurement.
{"material": "amorphous Ta₀.₉Ga₀.₁O₂.₄ on monolayer WSe₂", "family": "amorphous insulators on monolayer channels", "design": {"channel": "WSe2", "host": "Ta", "guest": "Ga", "share": 0.1, "nitrogen": 0}, "what": "one periodic stack of amorphous Ta₀.₉Ga₀.₁O₂.₄ and monolayer WSe₂, with two interfaces", "formula": "Ga3Ta31W12H8O86Se24", "method": "A stack is periodic, with one perfect trigonal prismatic sheet of 12 formula units between the two faces of a film of the insulator. The film was melted and quenched alone by the learned potential PET-MAD, with every mass set to 25 u, and four hydrogens on each face, which extra anions balance (two H₂O in an oxide). Restraints kept it within 21 Å, the anions apart, and each hydrogen on an anion near its face. That potential, with D3's dispersion, laid the sheet on the film and set the stack's height. Then r²SCAN+rVV10 relaxed its atoms for up to about eight steps at Γ, and r²SCAN at one other k-point lined up the sheet and the film's middle by the potentials at their atoms. The insulator's edges are medians over 6 cells of the glass alone, which PET-MAD quenched and r²SCAN relaxed. They are from PBE0 with 1/ε∞ of exact exchange, in one snapshot of PET-MAD's zero-point and 300 K vibrations. The sheet is cut from the 2H crystal, as r²SCAN+rVV10 relaxes that. Its edges are the free sheet's in HSE06, each moved as spin–orbit coupling moves r²SCAN's. The code is our DFT code, but for the crystal, the spin–orbit shifts and the glass's ε∞, which are VASP's.", "check_against_measurements": {"summary": "This method failed its check, against 20 barriers for holes by photoemission on MoS₂ and WS₂ of one or more layers. A change of insulator was 1.31 eV off (root mean square), where 0.5 was allowed and predicting no change gives 1.28. The values were 1.0 eV off, and the worst, one each of TiO₂ and ZnO, 2.5 eV. Three changes of channel on silica were 0.95 eV off, against 0.57. Six conduction edges by internal photoemission were from 0.4 eV too low to 1.4 eV too high. These figures are from before hydrogen was tethered to the anions in the melt. The channel's gap, which the barrier for electrons subtracts, is unchecked, as are the density, the permittivity and the bonds.", "properties": {}}, "caveats": ["The barriers rest on the dipoles of the film's faces, which the potential and the assumed amount of hydrogen set, and the standard errors leave that out. The potential feels no long-range field, and nothing keeps a film unpolarised. So a stack's barriers are for the film's middle, between faces whose own can differ by 2 eV. An insulator that is grown on a sheet may meet it quite differently, and its screening of the sheet's gap isn't included.", "A stack has a gap if r²SCAN gives it over 0.3 eV at its one k-point. The others are averaged in, and the mean is unsound if they are the majority.", "By our own rule, a cell is partly crystallised if its cations' strongest Bragg peak is over half a perfect crystal's. Glassy ones have 0.15 to 0.4 of it, and some lie between.", "The hybrid's gaps of these glasses can miss those of real films by about 2 eV either way. Silica's is 9.9 eV against a measured 8.9 (Afanas'ev and Stesmans, 2000).", "The quick quench leaves defects in some films, such as molecules of water, or silicon with under four anions."], "this_stack": {"electron_barrier_ev": -0.169, "hole_barrier_ev": 4.06, "r2scan_gap_at_one_k_point_ev": 1.478}, "mean_of_all_stacks": {"electron_barrier_ev": 0.244, "hole_barrier_ev": 3.649, "percent_with_a_gap": 100.0}, "partly_crystallised": false, "strongest_bragg_peak_of_the_cations": 0.291, "closest_pair_across_without_hydrogen": {"atoms": "Se–O", "angstrom": 3.05}, "hydrogens_on_no_anion": 0, "oxygens_with_two_or_more_hydrogens": 2, "quench_ps": 13.8, "structure_from_learned_potential": {"lattice_angstrom": [[11.424, 0.0, 0.0], [-5.712, 9.894, 0.0], [0.0, 0.0, 26.393]], "sites_fractional": [["W", 0.1702, 0.664, 0.0556], ["Se", 0.8355, 0.3285, 0.9931], ["Se", 0.8364, 0.3297, 0.1187], ["W", 0.3357, 0.9961, 0.0554], ["Se", 0.0029, 0.6626, 0.9929], ["Se", 0.0031, 0.6635, 0.1185], ["W", 0.1697, 0.1629, 0.0549], ["Se", 0.8374, 0.8299, 0.9925], ["Se", 0.8374, 0.8301, 0.1179], ["W", 0.3371, 0.4963, 0.055], ["Se", 0.0025, 0.163, 0.9922], ["Se", 0.0034, 0.1627, 0.1184], ["W", 0.5027, 0.8298, 0.0554], ["Se", 0.1705, 0.4966, 0.9932], ["Se", 0.1703, 0.4967, 0.1183], ["W", 0.5022, 0.3292, 0.0552], ["Se", 0.1701, 0.9962, 0.9919], ["Se", 0.1698, 0.9971, 0.1184], ["W", 0.6702, 0.664, 0.0552], ["Se", 0.3367, 0.3297, 0.9918], ["Se", 0.3355, 0.3295, 0.1177], ["W", 0.8367, 0.9962, 0.0553], ["Se", 0.5039, 0.6639, 0.9921], ["Se", 0.5029, 0.6628, 0.118], ["W", 0.6688, 0.1625, 0.0561], ["Se", 0.3364, 0.8299, 0.9923], ["Se", 0.3363, 0.8301, 0.1186], ["W", 0.8365, 0.4961, 0.0556], ["Se", 0.5031, 0.1627, 0.9925], ["Se", 0.5017, 0.1628, 0.1186], ["W", 0.0041, 0.8304, 0.0553], ["Se", 0.67, 0.4964, 0.9925], ["Se", 0.6699, 0.4974, 0.1178], ["W", 0.0027, 0.3291, 0.0557], ["Se", 0.6696, 0.9969, 0.9929], ["Se", 0.6697, 0.9953, 0.1186], ["Ta", 0.4844, 0.5982, 0.599], ["Ta", 0.6991, 0.058, 0.7419], ["Ta", 0.2303, 0.8436, 0.6825], ["O", 0.6452, 0.5649, 0.5495], ["O", 0.7909, 0.9941, 0.7902], ["Ta", 0.3664, 0.2869, 0.4145], ["O", 0.9806, 0.4926, 0.5023], ["O", 0.3447, 0.8977, 0.2972], ["O", 0.307, 0.0546, 0.6691], ["O", 0.9096, 0.0107, 0.6474], ["O", 0.5438, 0.7744, 0.303], ["O", 0.9864, 0.9233, 0.8415], ["O", 0.4519, 0.1996, 0.4393], ["O", 0.4391, 0.6795, 0.7672], ["O", 0.6828, 0.7713, 0.2156], ["O", 0.1755, 0.1321, 0.5264], ["O", 0.2254, 0.0978, 0.8011], ["O", 0.8783, 0.1593, 0.7138], ["O", 0.3184, 0.7412, 0.4], ["Ta", 0.0568, 0.9582, 0.5037], ["O", 0.1568, 0.4958, 0.4379], ["O", 0.8794, 0.7759, 0.6137], ["O", 0.843, 0.5158, 0.8231], ["Ta", 0.8309, 0.3694, 0.46], ["Ta", 0.137, 0.9029, 0.8119], ["O", 0.0369, 0.6416, 0.3257], ["O", 0.1448, 0.2371, 0.6094], ["O", 0.2961, 0.1922, 0.3537], ["Ta", 0.0322, 0.6049, 0.8431], ["O", 0.4576, 0.2439, 0.7385], ["O", 0.1623, 0.2051, 0.7099], ["O", 0.5823, 0.09, 0.6912], ["O", 0.0034, 0.3459, 0.6438], ["O", 0.6958, 0.2336, 0.4144], ["Ta", 0.4101, 0.8009, 0.3327], ["O", 0.4666, 0.9941, 0.4681], ["Ga", 0.9225, 0.6536, 0.4443], ["O", 0.0853, 0.7688, 0.8733], ["Ta", 0.6505, 0.3007, 0.7131], ["Ta", 0.4775, 0.0898, 0.6288], ["O", 0.8653, 0.5174, 0.5907], ["Ta", 0.6751, 0.7259, 0.2786], ["Ta", 0.3856, 0.7871, 0.8059], ["Ta", 0.1305, 0.5853, 0.3767], ["O", 0.9725, 0.1291, 0.3747], ["Ta", 0.2741, 0.136, 0.7321], ["O", 0.2568, 0.6219, 0.3223], ["O", 0.337, 0.8044, 0.7224], ["O", 0.1638, 0.9285, 0.735], ["O", 0.1031, 0.7231, 0.4239], ["O", 0.7242, 0.8824, 0.8919], ["Ta", 0.9564, 0.7444, 0.3244], ["O", 0.3126, 0.9705, 0.392], ["O", 0.4897, 0.3399, 0.2172], ["Ta", 0.0579, 0.3019, 0.4117], ["O", 0.7622, 0.9109, 0.4303], ["O", 0.6827, 0.4767, 0.7399], ["O", 0.5683, 0.2758, 0.6464], ["Ta", 0.5866, 0.5163, 0.4798], ["O", 0.2008, 0.277, 0.4331], ["O", 0.7035, 0.2806, 0.5162], ["O", 0.0403, 0.9772, 0.4357], ["O", 0.5118, 0.4604, 0.4058], ["O", 0.3817, 0.447, 0.8283], ["O", 0.9123, 0.2574, 0.4544], ["O", 0.6779, 0.0092, 0.505], ["Ta", 0.8046, 0.8785, 0.8354], ["O", 0.2984, 0.9013, 0.8173], ["O", 0.121, 0.3497, 0.5229], ["O", 0.5494, 0.533, 0.2848], ["O", 0.0111, 0.7214, 0.7811], ["O", 0.3123, 0.1084, 0.2523], ["O", 0.0138, 0.4777, 0.8929], ["O", 0.8826, 0.936, 0.5266], ["O", 0.4457, 0.7747, 0.8704], ["O", 0.846, 0.7687, 0.7233], ["O", 0.1247, 0.5645, 0.5869], ["O", 0.7432, 0.5027, 0.4638], ["Ta", 0.7031, 0.8633, 0.5055], ["O", 0.3414, 0.8854, 0.6268], ["O", 0.6551, 0.8832, 0.6965], ["O", 0.4371, 0.1137, 0.5599], ["Ta", 0.8952, 0.9456, 0.3868], ["O", 0.6298, 0.6596, 0.6496], ["Ta", 0.3015, 0.0421, 0.3169], ["O", 0.4966, 0.1552, 0.3328], ["Ta", 0.8097, 0.624, 0.775], ["O", 0.5445, 0.9537, 0.3724], ["O", 0.8226, 0.8696, 0.3227], ["O", 0.1945, 0.9113, 0.5], ["Ga", 0.4731, 0.747, 0.7028], ["O", 0.9315, 0.7414, 0.5066], ["O", 0.4106, 0.3701, 0.4961], ["Ta", 0.2553, 0.3204, 0.5528], ["O", 0.5433, 0.9465, 0.7842], ["O", 0.2789, 0.722, 0.4999], ["Ta", 0.2793, 0.8502, 0.4537], ["O", 0.3406, 0.5401, 0.5457], ["Ta", 0.5236, 0.0991, 0.3958], ["O", 0.3949, 0.6442, 0.647], ["O", 0.1001, 0.9216, 0.3175], ["O", 0.8829, 0.7425, 0.3904], ["O", 0.7088, 0.2236, 0.7651], ["O", 0.0736, 0.674, 0.6702], ["O", 0.4051, 0.4067, 0.6014], ["Ta", 0.7924, 0.819, 0.6645], ["O", 0.8245, 0.6732, 0.2758], ["Ta", 0.0193, 0.194, 0.6659], ["O", 0.9176, 0.4982, 0.4064], ["O", 0.6113, 0.0626, 0.5927], ["O", 0.055, 0.3959, 0.3544], ["O", 0.7213, 0.6889, 0.8165], ["Ga", 0.8301, 0.6448, 0.5649], ["O", 0.6009, 0.7741, 0.5628], ["Ta", 0.5796, 0.1011, 0.5265], ["Ta", 0.9752, 0.4993, 0.6369], ["O", 0.1885, 0.6321, 0.8111], ["O", 0.8284, 0.4073, 0.6855], ["Ta", 0.1642, 0.5381, 0.5212], ["O", 0.6073, 0.6858, 0.4695], ["H", 0.574, 0.3582, 0.2021], ["H", 0.5447, 0.4875, 0.3162], ["H", 0.3815, 0.1946, 0.236], ["H", 0.5123, 0.4147, 0.2411], ["H", 0.3972, 0.5192, 0.8051], ["H", 0.0801, 0.4564, 0.9056], ["H", 0.5384, 0.8139, 0.8831], ["H", 0.471, 0.4724, 0.8399]]}, "structure_after_r2scan": {"lattice_angstrom": [[11.424, 0.0, 0.0], [-5.712, 9.894, 0.0], [0.0, 0.0, 26.393]], "sites_fractional": [["W", 0.1583, 0.6332, 0.0552], ["Se", 0.8242, 0.298, 0.9921], ["Se", 0.8254, 0.2992, 0.1188], ["W", 0.3251, 0.9658, 0.0552], ["Se", 0.9915, 0.633, 0.9921], ["Se", 0.992, 0.633, 0.1186], ["W", 0.1579, 0.1324, 0.0546], ["Se", 0.8259, 0.7993, 0.9916], ["Se", 0.8262, 0.7994, 0.1182], ["W", 0.3262, 0.4656, 0.0547], ["Se", 0.9905, 0.1318, 0.9915], ["Se", 0.9915, 0.1316, 0.1183], ["W", 0.4912, 0.7987, 0.0554], ["Se", 0.1585, 0.4654, 0.9927], ["Se", 0.159, 0.4656, 0.1181], ["W", 0.4912, 0.2988, 0.055], ["Se", 0.1588, 0.9657, 0.9915], ["Se", 0.1583, 0.9664, 0.1183], ["W", 0.6591, 0.6334, 0.055], ["Se", 0.3253, 0.2987, 0.9913], ["Se", 0.3237, 0.2984, 0.1178], ["W", 0.8247, 0.9653, 0.055], ["Se", 0.4927, 0.6334, 0.9916], ["Se", 0.4914, 0.6314, 0.1183], ["W", 0.6581, 0.1325, 0.0558], ["Se", 0.325, 0.7992, 0.9918], ["Se", 0.3248, 0.7991, 0.1187], ["W", 0.8261, 0.4657, 0.0551], ["Se", 0.492, 0.1323, 0.9921], ["Se", 0.4911, 0.1327, 0.1188], ["W", 0.9921, 0.7994, 0.055], ["Se", 0.6589, 0.4659, 0.9919], ["Se", 0.6594, 0.4664, 0.1177], ["W", 0.9907, 0.2978, 0.0553], ["Se", 0.6575, 0.9663, 0.9924], ["Se", 0.6583, 0.9651, 0.1188], ["Ta", 0.4922, 0.6096, 0.5978], ["Ta", 0.702, 0.0662, 0.7422], ["Ta", 0.2306, 0.8601, 0.6845], ["O", 0.6479, 0.5736, 0.5486], ["O", 0.7957, 0.0054, 0.7893], ["Ta", 0.3693, 0.2941, 0.4158], ["O", 0.9847, 0.5014, 0.5037], ["O", 0.3516, 0.9098, 0.2982], ["O", 0.318, 0.0734, 0.674], ["O", 0.9215, 0.0252, 0.6483], ["O", 0.5494, 0.7822, 0.3074], ["O", 0.9928, 0.9336, 0.8405], ["O", 0.455, 0.2079, 0.4416], ["O", 0.4386, 0.6831, 0.7629], ["O", 0.6743, 0.7716, 0.2165], ["O", 0.1798, 0.1411, 0.5263], ["O", 0.2415, 0.109, 0.8063], ["O", 0.8813, 0.1692, 0.7129], ["O", 0.3198, 0.7478, 0.4009], ["Ta", 0.0597, 0.9663, 0.5041], ["O", 0.1599, 0.5046, 0.4387], ["O", 0.8846, 0.7906, 0.6111], ["O", 0.8486, 0.5267, 0.8203], ["Ta", 0.8341, 0.3774, 0.4621], ["Ta", 0.1435, 0.9111, 0.8139], ["O", 0.0367, 0.6517, 0.3279], ["O", 0.1506, 0.2494, 0.6101], ["O", 0.2989, 0.1979, 0.3555], ["Ta", 0.0356, 0.6099, 0.842], ["O", 0.4703, 0.2548, 0.7414], ["O", 0.1676, 0.2187, 0.713], ["O", 0.588, 0.1016, 0.6901], ["O", 0.0202, 0.366, 0.6481], ["O", 0.697, 0.2383, 0.4182], ["Ta", 0.4139, 0.8098, 0.3338], ["O", 0.4669, 0.0008, 0.471], ["Ga", 0.9235, 0.6601, 0.4434], ["O", 0.0904, 0.7744, 0.8724], ["Ta", 0.6558, 0.3114, 0.7133], ["Ta", 0.4783, 0.1018, 0.6299], ["O", 0.8725, 0.5317, 0.5919], ["Ta", 0.6767, 0.7314, 0.279], ["Ta", 0.3856, 0.7872, 0.804], ["Ta", 0.1321, 0.5943, 0.3769], ["O", 0.9764, 0.1393, 0.3747], ["Ta", 0.2845, 0.1562, 0.738], ["O", 0.2578, 0.634, 0.3221], ["O", 0.3423, 0.818, 0.7197], ["O", 0.1683, 0.9489, 0.7373], ["O", 0.1051, 0.7294, 0.4255], ["O", 0.7274, 0.8874, 0.8906], ["Ta", 0.9574, 0.7555, 0.3229], ["O", 0.3157, 0.9776, 0.3946], ["O", 0.4844, 0.3479, 0.2224], ["Ta", 0.0618, 0.312, 0.4125], ["O", 0.7671, 0.9202, 0.4285], ["O", 0.6902, 0.4905, 0.7372], ["O", 0.5728, 0.2885, 0.6469], ["Ta", 0.5894, 0.526, 0.4787], ["O", 0.2025, 0.284, 0.4336], ["O", 0.7125, 0.2908, 0.5198], ["O", 0.0458, 0.9861, 0.4358], ["O", 0.5137, 0.4674, 0.4052], ["O", 0.3637, 0.4129, 0.8017], ["O", 0.916, 0.2664, 0.4552], ["O", 0.6836, 0.0214, 0.5047], ["Ta", 0.8106, 0.889, 0.8346], ["O", 0.3038, 0.9048, 0.8151], ["O", 0.1249, 0.3576, 0.5227], ["O", 0.5482, 0.5399, 0.2887], ["O", 0.0201, 0.7344, 0.7796], ["O", 0.3226, 0.1247, 0.2543], ["O", 0.0181, 0.4857, 0.8907], ["O", 0.8866, 0.9487, 0.5257], ["O", 0.4479, 0.7723, 0.8672], ["O", 0.8555, 0.7822, 0.7205], ["O", 0.1302, 0.5751, 0.5873], ["O", 0.7452, 0.5088, 0.4639], ["Ta", 0.7085, 0.8755, 0.5035], ["O", 0.3301, 0.9012, 0.6256], ["O", 0.6608, 0.8952, 0.6945], ["O", 0.4444, 0.1326, 0.561], ["Ta", 0.903, 0.9565, 0.3862], ["O", 0.6365, 0.6721, 0.6483], ["Ta", 0.306, 0.0519, 0.3165], ["O", 0.5015, 0.1638, 0.3352], ["Ta", 0.8179, 0.6369, 0.773], ["O", 0.5454, 0.9605, 0.3752], ["O", 0.8313, 0.8767, 0.3223], ["O", 0.1956, 0.9168, 0.5018], ["Ga", 0.4781, 0.7605, 0.7004], ["O", 0.9313, 0.7494, 0.5054], ["O", 0.4139, 0.3806, 0.4955], ["Ta", 0.2598, 0.3296, 0.5536], ["O", 0.5454, 0.9485, 0.7817], ["O", 0.2847, 0.7299, 0.5008], ["Ta", 0.2806, 0.8565, 0.455], ["O", 0.3445, 0.5475, 0.5455], ["Ta", 0.5253, 0.1061, 0.3979], ["O", 0.4019, 0.6586, 0.6443], ["O", 0.1048, 0.9327, 0.3184], ["O", 0.8867, 0.7498, 0.3898], ["O", 0.7129, 0.2318, 0.7652], ["O", 0.0761, 0.6871, 0.6714], ["O", 0.4124, 0.4177, 0.6009], ["Ta", 0.7997, 0.8339, 0.6632], ["O", 0.8252, 0.6797, 0.2745], ["Ta", 0.0288, 0.2089, 0.6686], ["O", 0.9201, 0.5047, 0.4077], ["O", 0.6052, 0.0626, 0.5931], ["O", 0.0597, 0.4062, 0.3551], ["O", 0.7283, 0.7018, 0.8129], ["Ga", 0.8328, 0.6545, 0.5646], ["O", 0.6065, 0.784, 0.5607], ["Ta", 0.5825, 0.1111, 0.5276], ["Ta", 0.9832, 0.5143, 0.6383], ["O", 0.1904, 0.6375, 0.8075], ["O", 0.8353, 0.4171, 0.6856], ["Ta", 0.1685, 0.5465, 0.5219], ["O", 0.6117, 0.6956, 0.468], ["H", 0.5656, 0.3565, 0.2078], ["H", 0.5346, 0.5044, 0.323], ["H", 0.3918, 0.2206, 0.2378], ["H", 0.5117, 0.4215, 0.2479], ["H", 0.4032, 0.505, 0.7897], ["H", 0.056, 0.4567, 0.9177], ["H", 0.5389, 0.8128, 0.882], ["H", 0.4205, 0.4168, 0.8292]]}, "definitions": "The barrier for holes is the channel's valence edge less the insulator's, and that for electrons is the insulator's conduction edge less the channel's. By our own rule, the glass's valence edge passes over one filled level for every 20 anions, which in oxides usually puts it 0.2 to 0.7 eV under the highest, and with nitrogen can put it further. Its conduction edge passes over up to as many empty levels that are spread over fewer than ten atoms.", "run_times": ["r²SCAN and HSE06 on the channel in our DFT code, 2 runs (3 to 12 atoms): 24 to 45 s each on 16 vCPUs (AMD EPYC, Intel Xeon).", "melt, quench and vibrations of the glass with PET-MAD, 6 runs (102 atoms): 1,835 to 2,426 s each on 4 vCPUs (AMD EPYC).", "r²SCAN relaxation of the glass in our DFT code, 6 runs (102 atoms): 229 to 603 s each on 16 vCPUs (AMD EPYC).", "levels of the glass in our DFT code, once with HSE06 and twice with dielectric-dependent PBE0, 6 runs (102 atoms): 253 to 460 s each on 16 vCPUs (AMD EPYC, Intel Xeon).", "melt and quench of the film with PET-MAD, 16 runs (128 atoms): 971 to 2,256 s each on 4 vCPUs (AMD EPYC, Intel Xeon).", "relaxation of the sheet on the film with PET-MAD and D3, 16 runs (164 atoms): 318 to 765 s each on 4 vCPUs (AMD EPYC, Intel Xeon).", "r²SCAN+rVV10 relaxation of the stack in our DFT code, 16 runs (164 atoms): 89 to 148 s each on 16 vCPUs (AMD EPYC)."]}